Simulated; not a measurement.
{"material": "amorphous SiO₂/largely crystalline HfO₂ with an oxide layer of 50% Eu and 50% Lu, at 10.9×10¹⁴ cations/cm²", "family": "thinner and thicker dipole layers between amorphous silica and largely crystalline hafnia", "design": {"dopant": "Eu", "codopant": "Lu", "share": 50, "cations": 12}, "added_cations_1e14_per_cm2": {"Eu": 5.44, "Lu": 5.44}, "method": "Learned potentials made this structure. NEP89 quenched the two films, and PET-MAD relaxed them, and then, with every mass set to 25 u, melted the middle of the stack at 5000 K, held it at 3200 K for 4.5 ps, cooled it to 1400 K in 9 ps and then to 100 K, and relaxed it. r²SCAN in VASP at 420 eV (PAW, Γ point, dipole correction) then relaxed it for up to 12 steps, towards 0.12 eV/Å. Atoms tagged 0 stayed where the potentials put them, and those tagged 2 moved as one body. A threshold shift is the vacuum step of a blank, which is the same stack with a layer of HfO₂, less this stack's. The learned potential is poor for open 4f shells, so it melted Y in place of Eu, and only the DFT relaxation tells the two apart. There Eu is trivalent, with its 4f electrons held in the core, so their levels are left out of the gap. Our DFT code has no PAW file of Eu, Gd or Yb with 4f in the core, so VASP calculated these cells. The undoped ones are our DFT code's. The blank's layer has as many cations as this one. What HSE06 adds to the blank is taken from a blank with eight. No cell was tested for whether bonds still join the silica to the hafnia.", "check_against_measurements": "At this dose the method failed its check. With La, Al and Y, mean shifts from the blank were 0.37 V off, where predicting no shift gives 0.29, though the three came out in the measured order. From the stack with no layer, which wasn't the check's zero, they were 0.20 V off. The measured values were interpolated or scaled from other doses, and the other elements and quantities are unchecked at this one. No measured shift was compared for Eu. No measured shift was compared for Lu.", "limits": "There is no silicon channel, gate metal or fixed charge, and the layer was put at the interface by hand. The potentials have no explicit long-range electrostatics. PET-MAD's energies favour large dipoles more than r²SCAN's do, so it probably exaggerates differences between layers. The slab's free faces can set its gap. The melt's height is fixed by an assumed volume for each oxide, which the added thickness mostly repeats.", "note": "This is one small glass. Its step scatters from glass to glass by 0.6 to 1.2 V, depending on the layer, so only the mean of many is a prediction. A state's shares are of its weight inside VASP's PAW spheres, and another division would give other shares.", "zero_of_the_shifts": "The blank only adds HfO₂ to HfO₂, which should shift nothing, yet its vacuum step lies 0.41 ± 0.05 V from that of the stack with no layer, for an unknown cause. So the zero of these shifts is unsure by about that much, and those from the blank were mostly more negative than the measured ones.", "threshold_shift_of_all_cells_V": {"mean": -0.545, "standard_error": 0.083, "cells": 128, "mean_from_the_stack_with_no_layer": -0.135}, "r2SCAN": {"vacuum_step_hafnia_less_silica_eV": -0.811, "slab_gap_eV": 4.067, "highest_filled_state_shares": {"O": 0.91, "Si": 0.0, "Hf": 0.04, "Eu": 0.02, "Lu": 0.03}, "lowest_empty_state_shares": {"O": 0.18, "Si": 0.01, "Hf": 0.57, "Eu": 0.15, "Lu": 0.08}, "threshold_shift_V": -0.528, "largest_force_left_eV_per_angstrom": 0.369, "dopants": {"Eu": {"effective_coordination_number": 5.77, "oxygen_bond_angstrom": 2.342, "share_of_its_oxygens_on_Si": 0.39, "share_of_its_oxygens_on_Hf": 0.54}, "Lu": {"effective_coordination_number": 4.99, "oxygen_bond_angstrom": 2.172, "share_of_its_oxygens_on_Si": 0.54, "share_of_its_oxygens_on_Hf": 0.5}}, "Si_O_Si_bridges": 40, "oxygens_on_one_Si": 17, "O_O_bonds": 0}, "structure_from_the_learned_potentials": {"cell_angstrom": [10.5, 10.5, 30.0], "elements": "O O O O O O O O O O Si O O Si O Si O Si Si Si O O Si O Si Si O O O O O O O O O Si Si Si Si O O O O Si Si Si Si O O O O O O Si O Si Si Si O Si Si O O O Si O O O O O O O Hf O O Hf O O O Hf Hf O Hf O Hf Hf Hf Hf O Hf O O Hf O O O Hf Hf Hf O O O O O O O O O O O O Hf Hf O Hf Hf O O O Hf O O Hf O O O O O Hf O O O O O O Hf O O Hf O O O O Hf O O O Eu O O Lu Lu Eu O O O O O O Lu O Eu Lu O O Eu Lu Eu O O O Lu O Eu", "tags": "000000101001100110010111001110000001011111110011010100101011101010111111111211222211112211212122112222211112221211221211111121212122122122112222111111111111111111111111111111", "positions_angstrom": [[5.554, 1.892, 6.096], [6.562, 4.452, 5.588], [10.26, 9.547, 7.533], [0.335, 1.472, 8.652], [4.855, 10.169, 7.46], [3.696, 0.195, 5.12], [2.16, 2.361, 14.967], [0.95, 10.071, 5.206], [10.346, 8.47, 12.385], [6.982, 8.707, 7.561], [5.445, 3.518, 6.39], [4.007, 0.642, 11.644], [4.699, 3.022, 10.92], [2.313, 3.588, 6.024], [0.058, 5.784, 7.799], [3.535, 7.387, 9.614], [2.366, 9.618, 12.749], [0.138, 5.9, 6.184], [1.889, 1.726, 8.256], [8.874, 6.532, 15.818], [4.656, 7.613, 8.366], [2.245, 6.835, 8.774], [4.254, 5.881, 16.104], [8.225, 3.935, 9.43], [2.177, 0.62, 5.58], [10.296, 10.442, 8.862], [9.417, 1.482, 14.298], [1.193, 4.846, 12.591], [7.253, 3.286, 11.773], [8.821, 9.131, 5.503], [3.919, 3.954, 5.932], [5.776, 3.847, 7.98], [0.394, 7.495, 5.835], [2.238, 0.575, 7.188], [6.264, 9.827, 5.32], [3.715, 9.534, 11.758], [7.304, 8.705, 5.948], [3.464, 1.979, 10.9], [0.904, 6.014, 9.163], [4.772, 6.59, 14.708], [8.706, 0.17, 9.276], [6.146, 5.131, 10.175], [3.354, 8.892, 10.297], [0.995, 3.802, 11.362], [7.601, 5.665, 6.03], [6.919, 4.729, 8.784], [7.666, 9.893, 10.292], [8.787, 5.381, 11.698], [7.612, 5.646, 7.652], [5.325, 4.803, 12.783], [9.173, 5.46, 5.584], [8.499, 8.473, 10.542], [2.057, 3.175, 7.571], [10.387, 9.056, 5.991], [0.443, 9.589, 10.08], [5.102, 0.3, 5.976], [5.789, 4.111, 11.412], [5.566, 8.991, 8.326], [3.682, 6.409, 10.887], [10.084, 8.383, 10.756], [8.615, 3.962, 11.007], [7.103, 7.134, 5.493], [4.802, 8.667, 12.56], [1.957, 2.213, 5.157], [1.142, 8.777, 13.405], [1.336, 4.87, 5.674], [6.154, 9.543, 9.742], [0.685, 9.696, 14.646], [1.15, 4.602, 9.942], [9.984, 3.11, 11.354], [2.98, 1.578, 9.423], [7.476, 0.159, 11.664], [4.585, 0.868, 19.483], [0.103, 1.071, 16.662], [7.592, 5.879, 16.611], [1.283, 7.155, 23.348], [4.825, 7.415, 21.319], [9.991, 2.245, 19.185], [8.282, 5.79, 24.824], [10.033, 4.49, 24.453], [4.785, 1.906, 23.351], [4.785, 5.787, 24.82], [9.938, 3.556, 20.767], [9.703, 7.714, 19.223], [1.197, 1.086, 18.467], [8.353, 1.024, 19.233], [6.531, 9.739, 24.45], [6.535, 4.494, 24.451], [8.219, 4.655, 20.642], [6.545, 8.623, 20.87], [6.531, 8.267, 23.058], [1.887, 7.349, 17.562], [1.282, 1.905, 23.352], [2.669, 10.488, 19.741], [1.281, 8.595, 24.873], [8.28, 0.537, 24.827], [4.801, 6.187, 19.51], [9.87, 8.806, 20.797], [10.03, 9.741, 24.451], [3.034, 3.016, 23.066], [10.033, 3.017, 23.065], [8.28, 8.596, 24.87], [4.786, 3.347, 24.877], [1.999, 10.075, 17.201], [1.257, 8.188, 21.253], [3.062, 2.324, 18.969], [5.311, 10.083, 18.173], [4.779, 0.537, 24.823], [10.033, 8.266, 23.061], [3.032, 8.268, 23.061], [6.495, 1.946, 19.179], [8.282, 7.155, 23.346], [3.121, 3.554, 20.656], [8.293, 7.594, 21.336], [4.782, 7.155, 23.346], [3.034, 4.49, 24.453], [1.32, 2.794, 21.24], [1.283, 5.786, 24.821], [10.436, 10.205, 19.233], [6.505, 3.579, 20.595], [0.127, 5.002, 19.572], [1.151, 3.532, 17.306], [1.248, 5.477, 17.968], [3.008, 4.992, 19.123], [8.283, 3.348, 24.877], [4.679, 2.22, 21.124], [10.03, 5.738, 22.865], [9.999, 6.235, 17.128], [8.283, 1.904, 23.352], [8.051, 9.954, 20.384], [1.282, 3.344, 24.88], [3.025, 0.489, 22.866], [5.059, 4.458, 16.154], [3.033, 5.74, 22.866], [10.028, 0.488, 22.867], [3.142, 8.921, 20.954], [4.782, 8.595, 24.874], [6.53, 0.489, 22.866], [9.273, 10.402, 15.562], [4.981, 9.977, 20.886], [1.28, 0.536, 24.825], [6.534, 5.739, 22.863], [6.535, 3.017, 23.063], [3.031, 9.742, 24.451], [4.662, 6.762, 17.376], [6.671, 2.517, 14.833], [1.583, 7.259, 13.703], [3.321, 6.012, 12.932], [2.147, 2.673, 11.569], [4.072, 1.348, 16.557], [3.731, 8.724, 17.487], [0.249, 8.503, 17.593], [6.065, 0.665, 16.299], [0.13, 6.948, 10.271], [4.62, 9.481, 15.452], [6.254, 4.776, 18.999], [9.602, 5.148, 14.916], [8.144, 0.402, 17.262], [7.362, 10.18, 14.66], [2.666, 0.343, 15.27], [3.517, 7.858, 19.398], [8.238, 6.028, 18.865], [9.995, 6.212, 13.126], [2.711, 5.373, 16.045], [6.503, 7.422, 19.326], [6.696, 4.716, 14.789], [7.606, 1.455, 13.265], [0.2, 2.997, 15.4], [9.271, 8.276, 15.974], [7.955, 6.884, 14.312], [4.776, 4.697, 20.998], [6.043, 8.398, 14.23], [8.283, 2.182, 21.14], [3.295, 3.26, 16.767]]}, "structure_after_r2SCAN": {"cell_angstrom": [10.5, 10.5, 30.0], "elements": "O O O O O O O O O O Si O O Si O Si O Si Si Si O O Si O Si Si O O O O O O O O O Si Si Si Si O O O O Si Si Si Si O O O O O O Si O Si Si Si O Si Si O O O Si O O O O O O O Hf O O Hf O O O Hf Hf O Hf O Hf Hf Hf Hf O Hf O O Hf O O O Hf Hf Hf O O O O O O O O O O O O Hf Hf O Hf Hf O O O Hf O O Hf O O O O O Hf O O O O O O Hf O O Hf O O O O Hf O O O Eu O O Lu Lu Eu O O O O O O Lu O Eu Lu O O Eu Lu Eu O O O Lu O Eu", "tags": "000000101001100110010111001110000001011111110011010100101011101010111111111211222211112211212122112222211112221211221211111121212122122122112222111111111111111111111111111111", "positions_angstrom": [[5.554, 1.892, 6.096], [6.562, 4.452, 5.588], [10.26, 9.547, 7.533], [0.335, 1.472, 8.652], [4.855, 10.169, 7.46], [3.696, 0.195, 5.12], [2.458, 2.424, 14.804], [0.95, 10.071, 5.206], [10.338, 8.566, 12.337], [6.982, 8.707, 7.561], [5.445, 3.518, 6.39], [4.021, 0.665, 11.6], [4.638, 3.07, 10.837], [2.313, 3.588, 6.024], [0.058, 5.784, 7.799], [3.543, 7.371, 9.613], [2.423, 9.536, 12.63], [0.138, 5.9, 6.184], [1.889, 1.726, 8.256], [8.922, 6.764, 15.678], [4.656, 7.613, 8.366], [2.239, 6.81, 8.785], [4.614, 5.931, 15.82], [8.225, 3.906, 9.376], [2.177, 0.62, 5.58], [10.296, 10.442, 8.862], [9.546, 1.565, 14.125], [1.039, 4.678, 12.691], [7.21, 3.202, 11.665], [8.821, 9.131, 5.503], [3.919, 3.954, 5.932], [5.776, 3.847, 7.98], [0.394, 7.495, 5.835], [2.238, 0.575, 7.188], [6.264, 9.827, 5.32], [3.771, 9.546, 11.673], [7.304, 8.705, 5.948], [3.447, 1.986, 10.875], [0.898, 5.998, 9.179], [5.272, 6.725, 14.547], [8.71, 0.18, 9.288], [6.167, 5.142, 10.169], [3.379, 8.91, 10.217], [0.931, 3.738, 11.369], [7.601, 5.665, 6.03], [6.919, 4.729, 8.784], [7.68, 9.852, 10.274], [8.747, 5.27, 11.715], [7.612, 5.646, 7.652], [5.361, 4.75, 12.752], [9.173, 5.46, 5.584], [8.526, 8.43, 10.442], [2.057, 3.175, 7.571], [10.387, 9.056, 5.991], [0.481, 9.573, 10.036], [5.102, 0.3, 5.976], [5.77, 4.089, 11.365], [5.566, 8.991, 8.326], [3.688, 6.413, 10.889], [10.106, 8.392, 10.723], [8.585, 3.886, 10.954], [7.103, 7.134, 5.493], [4.924, 8.746, 12.425], [1.957, 2.213, 5.157], [1.17, 8.797, 13.326], [1.336, 4.87, 5.674], [6.165, 9.547, 9.728], [0.812, 9.761, 14.569], [1.109, 4.593, 9.985], [9.938, 3.009, 11.282], [2.982, 1.567, 9.403], [7.51, 0.034, 11.691], [4.576, 0.914, 19.161], [0.403, 1.22, 16.442], [7.594, 6.179, 16.426], [1.307, 7.178, 23.08], [4.838, 7.471, 21.077], [10.075, 2.294, 18.967], [8.307, 5.812, 24.556], [10.057, 4.513, 24.185], [4.81, 1.929, 23.084], [4.81, 5.809, 24.553], [9.951, 3.56, 20.576], [9.991, 7.682, 19.056], [1.271, 1.076, 18.341], [8.44, 1.072, 19.072], [6.555, 9.761, 24.182], [6.56, 4.516, 24.183], [8.211, 4.615, 20.437], [6.556, 8.703, 20.626], [6.556, 8.289, 22.791], [1.993, 7.277, 17.216], [1.306, 1.927, 23.085], [2.695, 10.564, 19.581], [1.306, 8.618, 24.606], [8.305, 0.56, 24.56], [4.804, 6.226, 19.315], [9.921, 8.828, 20.579], [10.055, 9.763, 24.184], [3.058, 3.038, 22.799], [10.057, 3.039, 22.797], [8.304, 8.618, 24.603], [4.811, 3.369, 24.61], [2.094, 10.007, 17.121], [1.309, 8.262, 21.05], [2.963, 2.414, 18.805], [5.389, 10.015, 18.018], [4.804, 0.56, 24.555], [10.057, 8.288, 22.793], [3.057, 8.29, 22.793], [6.534, 1.953, 18.926], [8.307, 7.177, 23.078], [3.127, 3.594, 20.473], [8.318, 7.609, 21.052], [4.806, 7.177, 23.079], [3.058, 4.513, 24.186], [1.335, 2.806, 21.036], [1.308, 5.808, 24.554], [10.462, 10.251, 19.062], [6.488, 3.592, 20.332], [0.114, 5.034, 19.456], [1.246, 3.942, 16.886], [1.198, 5.595, 17.915], [3.008, 5.049, 18.934], [8.308, 3.37, 24.61], [4.688, 2.248, 20.841], [10.054, 5.76, 22.598], [10.036, 6.362, 16.926], [8.307, 1.926, 23.085], [8.1, 9.951, 20.134], [1.306, 3.367, 24.613], [3.05, 0.511, 22.599], [5.35, 4.496, 16.013], [3.057, 5.762, 22.599], [10.053, 0.511, 22.6], [3.193, 8.977, 20.725], [4.807, 8.617, 24.606], [6.554, 0.511, 22.599], [9.442, 10.557, 15.456], [5.006, 10.038, 20.612], [1.304, 0.558, 24.558], [6.559, 5.761, 22.596], [6.56, 3.04, 22.796], [3.056, 9.764, 24.184], [4.694, 6.728, 17.197], [6.779, 2.521, 14.675], [1.484, 7.247, 13.621], [3.351, 5.977, 13.048], [2.109, 2.636, 11.541], [4.101, 1.389, 16.738], [3.848, 8.682, 17.246], [0.423, 8.53, 17.396], [6.184, 0.785, 16.192], [0.143, 6.921, 10.323], [4.695, 9.626, 15.255], [6.244, 4.809, 18.787], [9.499, 5.184, 14.771], [8.323, 0.588, 17.096], [7.528, 10.28, 14.565], [2.741, 0.429, 15.28], [3.508, 7.909, 19.159], [8.274, 6.128, 18.721], [9.954, 6.284, 13.023], [3.141, 5.464, 15.282], [6.481, 7.477, 19.118], [6.995, 4.768, 14.564], [7.723, 1.456, 13.156], [0.418, 3.208, 14.962], [9.342, 8.481, 15.916], [8.217, 7.152, 14.112], [4.798, 4.73, 20.781], [6.224, 8.576, 14.018], [8.328, 2.167, 20.911], [3.431, 3.439, 16.614]]}, "run_times": ["melt and quench of 2 cells with the learned potential PET-MAD, 64 runs (174 atoms): 2,977 to 5,186 s each on 4 vCPUs (AMD EPYC, Intel Xeon).", "r²SCAN relaxation in VASP, 128 runs (174 atoms): 2,202 to 7,858 s each on 16 vCPUs (AMD EPYC, Intel Xeon).", "HSE06 single point in VASP, 4 runs (174 atoms): 1,638 to 2,605 s each on 16 vCPUs (AMD EPYC, Intel Xeon)."]}